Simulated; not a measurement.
{"formula": "CuAu2", "space_group": "I4/mmm", "property": "optical response and colour of a metal", "method": {"name": "r²SCAN", "program": "dft", "known_error": "In our tests on 21 metals, its reflectance near 633 nm missed the measured one by 4 percentage points in the median, but by 19 to 28 in copper, TiN and AuAl₂, and in an earlier test by 38 in VN."}, "notes": ["The spectrum is that of independent particles, without local fields or spin–orbit coupling. The free electrons' damping isn't calculated, but taken as 0.1 eV. The transitions between bands are smeared by 0.1 eV, and their lifetimes, which would smooth peaks and dips, are left out.", "A reflectance is a flat surface's at normal incidence, and the colour is that of its mirror reflection in daylight. They and ε are means over polarisations. The film is free-standing and has that mean ε, and the sunlight is AM1.5G. The sphere is far smaller than the wavelength, and a value for a range is a mean over photon energy.", "r²SCAN puts the filled d bands of Cu and Au too high, so any transitions from them begin too low, in a true metal by some tenths of an eV.", "The lowest plasmon is taken as the first energy at which ε₁ rises through zero with an ε₂ under 2, or under 5 if that zero is sharp."], "structure": {"cell": {"a": 2.853, "c": 11.478}, "sites": [["Cu", "2a", 0, 0, 0], ["Au", "4e", 0, 0, 0.3457]], "relaxed_in": "r²SCAN", "starting_structure": "a calculated one from the Alexandria database"}, "values": {"unscreened_plasma_energy_of_free_electrons_eV": 8.47, "least_unscreened_plasma_energy_over_polarisations_eV": 8.22, "polarisation_of_plasmon_and_onset": "none, as they are those of the mean ε", "lowest_plasmon_eV": null, "interband_onset_eV": null, "reflectance_percent": {"450 nm": 49, "550 nm": 60, "633 nm": 69, "650 nm": 73}, "permittivity_at_633_nm": {"ε1": -8.7, "ε2": 6.9}, "interband_ε2": {"0.5 eV": 38, "0.75 eV": 16, "1 eV": 6.5, "1.25 eV": 3.4, "1.5 eV": 1.9, "2 eV": 6.4, "3 eV": 7.6, "5 eV": 4.9}, "plasmonic_quality_−ε1/ε2_at_633_nm": 1.3, "colour_CIELAB": {"L*": 82, "a*": 3, "b*": 11, "C*": 11}, "sunlight_absorbed_by_an_opaque_piece_percent": 22, "daylight_through_a_10_nm_film_percent": 44, "width_of_hyperbolic_range_eV": 0.0, "absorption_of_a_small_sphere_in_water_um2_per_um3": {"400 to 700 nm": 30, "700 to 1350 nm": 1.4}, "mean_interband_ε2_from_800_to_2500_nm": 11}, "ground_state": {"method": "r²SCAN", "program": "dft", "energy_above_hull_meV_per_atom": 0, "magnetic_order": "none"}, "notes_on_the_results": {"notes": ["The free electrons' plasma energy is 8.47 eV (8.6 across c and 8.2 along c). The mean ε₁ first rises through zero at 5.31 eV, but with an ε₂ of 4.7 that is too damped to count as a plasmon. With such a loss a zero counts only if its width is under a fifth of its energy, and this one's width is more than that energy. The mean ε has no plasmon up to 23 eV.", "Up to 8 eV, the mean ε₂ of the transitions between bands has a local peak of 7.7 at 3.3 eV. It is already over 1 at 0.3 eV, the lowest energy that is looked at, so no onset is given.", "At 633 nm, depending on the polarisation, it reflects 70% across c and 67% along c, a contrast of 3 points.", "The absorption of a small sphere of it in water has no strong, clear peak between 0.5 and 5 eV, but rises to 78 μm² per μm³ by 5 eV. The sphere's plasmon needs ε₁ near −3.5 and a small ε₂.", "From 5.54 eV to 6.53 eV, ε₁ is negative for one polarisation and positive for another, and that is the widest of several such stretches. But to count as hyperbolic it has to be larger in size than ε₂ in both, and no such range is 0.05 eV wide. Within that stretch it comes nearest at 5.79 eV, where ε is −0.23 + 5.0i across c and 0.22 + 4.7i along c.", "The remaining notes are on the crystal's structure and ground state.", "The crystal's relaxation began in space group C2/m with 6 atoms in the primitive cell, and ended within 0.03 Å of the higher symmetry of space group I4/mmm."]}, "run_times": {"this_property": ["r²SCAN single point with independent-particle optics (3 atoms, 1,600 k-points, 45 bands, k·p interpolation between the k-points): 41 s on 4 vCPUs (AMD EPYC)."]}}